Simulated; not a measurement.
{"formula": "Y5Si3", "space_group": "I4/mcm", "property": "phonon-limited electrical resistivity", "method": {"name": "An attempt at harmonic phonons and their coupling to each spin's electrons by linear response in PBEsol, without spin–orbit coupling", "program": "dft", "known_error": "It leaves out magnons and disorder of the spins, and in our tests it gave 0.24 to 0.79 times the measured resistivities of seven magnets that are ordered at 300 K, and Fe's current a polarisation of 21%, against 77% measured in a film (arXiv:2412.20531)."}, "notes": ["It's in PBEsol since we don't run r²SCAN's linear response on magnets."], "caution": "The crystal's structure or ground state is in some doubt; see the notes after the results.", "values": {"resistivity_300K_microohm_cm": null}, "structure": {"cell": {"a": 7.552, "c": 13.634}, "sites": [["Y", "4c", 0, 0, 0], ["Y", "16l", 0.1711, 0.6711, 0.1442], ["Si", "4a", 0, 0, 0.25], ["Si", "8h", 0.375, 0.875, 0]], "relaxed_in": "r²SCAN", "starting_structure": "a calculated one from the Alexandria database"}, "ground_state": {"method": "r²SCAN", "program": "dft", "energy_above_hull_meV_per_atom": 62, "magnetic_order": "ferromagnetic"}, "notes_on_the_results": {"notes": ["No value is given. PBEsol loses its moments, so the response would be of another state than the ground state's. Either state may be the real one.", "The remaining notes are on the crystal's structure and ground state.", "The crystal lies 62 meV per atom above another structure of this formula, one from the Materials Project in space group P6_3/mcm.", "DFT often gives a metal weak moments that the real one lacks, so this one's may not be real."]}, "run_times": {"this_property": ["PBEsol single point, 2 runs (16 atoms): 16 s (245 k-points) and 21 s (3×3×3 k-mesh, spin-polarised) on 4 vCPUs (Intel Xeon).", "PBEsol single point (16 atoms, 245 k-points, spin-polarised): 8 s on 16 vCPUs (AMD EPYC).", "PBEsol relaxation (16 atoms, 5×5×5 k-mesh, spin-polarised, 5 steps): 13 s on 16 vCPUs (AMD EPYC).", "Together these used 8.1 vCPU-minutes."]}}